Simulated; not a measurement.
{"formula": "Ba3Mg8Zn3", "space_group": "Immm", "property": "plasma frequency and Fermi velocity", "method": {"name": "r²SCAN", "program": "The DFT code and BoltzTraP2 26.3.1", "known_error": "In our tests on 28 metals, its plasma frequencies missed the measured ones by 13% in the median and were mostly too high, most of all in the magnets Fe and FeSn, at 1.7 and 2.6 times the measured."}, "notes": ["BoltzTraP2 interpolated the bands from 1642 irreducible k-points. The sums over the Fermi surface are at 300 K, without spin–orbit coupling. The plasma frequency is Drude's, unscreened. All electrons are taken to have one mean free path λ, which isn't calculated. Correlations that make electrons heavier are left out."], "values": {"plasma_frequency_eV": 3.11, "rms_fermi_velocity_1e5_m_per_s": 4.22, "resistivity_times_mean_free_path_1e-16_ohm_m2": 23.5, "lowest_plasma_frequency_eV": 2.97, "highest_plasma_frequency_eV": 3.3, "resistivity_times_mean_free_path_along_best_axis_1e-16_ohm_m2": 20.9, "resistivity_times_mean_free_path_along_worst_axis_1e-16_ohm_m2": 25.8}, "structure": {"cell": {"a": 4.968, "b": 11.386, "c": 14.413}, "sites": [["Ba", "2a", 0, 0, 0], ["Ba", "4i", 0, 0, 0.3257], ["Mg", "8l", 0, 0.2915, 0.1023], ["Mg", "8l", 0, 0.34, 0.3194], ["Zn", "2d", 0.5, 0, 0.5], ["Zn", "4h", 0, 0.2446, 0.5]], "relaxed_in": "r²SCAN", "starting_structure": "a calculated one from the Alexandria database"}, "ground_state": {"method": "r²SCAN", "program": "dft", "energy_above_hull_meV_per_atom": 76, "magnetic_order": "none"}, "notes_on_the_results": {"notes": ["The plasma frequency is 3.30 eV along a, 3.05 along b and 2.97 along c, with a root mean square of 3.11. On their own k-mesh, these sums have 0.61 states per eV and atom at the Fermi level.", "The resistivity times λ is 20.9 × 10⁻¹⁶ Ω m² along a, 24.4 along b and 25.8 along c, with a harmonic mean of 23.5."]}, "run_times": {"this_property": ["r²SCAN single point with band energies, 9 runs (14 atoms, 135 k-points): from 16 s (bands at 44 k-points) to 89 s (bands at 1,642 k-points) on 16 vCPUs, summing to 7.5 min.", "BoltzTraP2, band interpolation and Boltzmann transport, 5 runs (14 atoms): from 2 s (10 bands, 114 irreducible k-points) to 12 s (10 bands, 1,642 irreducible k-points) on 4 vCPUs (AMD EPYC), summing to 25 s.", "Together these used 2.0 vCPU-hours."]}}